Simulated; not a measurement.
{"property": "capture of carriers at a defect's level", "host": "α-quartz SiO₂", "formula": "SiO2", "space_group": "P3_221", "defect": "Ga on a site of Si next to an interstitial Cu", "symbol": "Ga_Si–Cu_i", "level": "(-1/-2)", "method": "Every value is calculated by DFT, and not measured, in our plane-wave PAW DFT code. Each is under its method's name: the screened hybrid HSE06; DD-r²SCAN, which is r²SCAN with a share of 1/ε∞ = 0.417 of unscreened exact exchange; the middle-range hybrid HISS; or plain r²SCAN, whose gap is too narrow. The cell has 144 sites, on r²SCAN's lattice, with one mean-value k-point and smooth cutoffs centred on 510 eV (HSE06 and HISS) and 540 eV (DD-r²SCAN and r²SCAN). Each charge's start came from a search of many sites, shapes and spins in r²SCAN and HSE06, on an earlier build. HSE06 relaxed those starts. To find two states that a downhill path joins, one charge's structure is then given the other charge and relaxed. Each method relaxed both states at those spins, and followed each along the line through the minima, with closed shells kept unpolarised. Lower electronic states were searched for at both minima's structures, and not at the other points. The points take a looser SCF tolerance than the default, which moved a test's energy by under 0.2 meV. Where the carrier leaves its orbital on the defect, the difference of the two curves is extended as a straight line. Levels have Kumagai and Oba's correction (Phys. Rev. B 89, 195205), and count from that method's own band edges. The ions beyond the cell are added, as a second vibration that a point charge displaces, to the relaxation energies, Huang–Rhys factors, light, barriers and cross-sections. Cross-sections follow Alkauskas, Yan and Van de Walle (Phys. Rev. B 90, 075202), on each method's anharmonic curves. All take HSE06's electron–phonon coupling with the bands within 26 meV of the edge, uncorrected for the cell's charge, and a point charge's Sommerfeld factor at HSE06's harmonic mean mass. That analysis is by our own code. There is no spin–orbit coupling, dispersion term, vibrational entropy or narrowing of the gap by vibrations.", "lab_check": {"result": "This kind missed most of the marks that were set before it was compared with measurements. Only its levels passed. The figures are HSE06's, mostly for Si, Ge and GaN, and no gate oxide or silicon nitride was checked.", "levels": "Passed in HSE06 and DD-r²SCAN, and missed in the other two. 55 of 57 were found, and missed by 0.13 eV on average (10% of the gap), and by up to 0.67. DD-r²SCAN's missed by 0.13, HISS's by 0.18 and r²SCAN's by 0.28. Differences within a host missed by 0.14 eV, which is 90% of their mean size, though those over 0.2 eV had the right sign in 93% of pairs. The only three in oxides (Ga₂O₃ and ZnO) were all about 0.4 eV too shallow (34 to 71% of their depth). HSE06's gaps of GaN and AlN are 8% too narrow, and the other hybrids' 5 to 16% too wide. Oxides' gaps may be further off.", "relaxation_energies": "Missed. 20 were too large by 0.17 eV on average (53% of the measured mean), as an offset and not a factor, and the other hybrids' were larger still. In GaN about 0.07 eV of that comes from how the measured ones are defined. Changes within a host were good to 28%, and those over 0.1 eV had the right sign in 96% of pairs. Ten phonon energies were 37% too low, largely as they leave out the ions beyond the cell.", "light": "Missed. All 16 energies were too low, by 0.45 eV on average (17%; DD-r²SCAN's missed by 12% and HISS's by 11%) and by up to 1.3 in ZnO, though changes over 0.2 eV within a host all had the right sign. Ten widths in GaN were within 11% on average, but their order was unreliable.", "cross_sections": "Missed badly. 30 of 44 got a value. The 16 that release under three times their relaxation energy were off by a median factor of 10, and by up to 10⁵. The other 14 were off by a median factor of about 6,000, and by up to 10¹⁰ or more, nearly all too low, as were all 7 at attractive centres.", "barriers": "Missed. The cross-sections' own had a value for only 11, which missed by 0.02 eV on average, or as much as their size. Of the 16 classical barriers on the curves, 8 were under 0.1 eV, and the rest were 0.12 to 2.3 eV. So a high barrier or a small cross-section here doesn't show that the real capture is slow."}, "known_error": "A random sample, of 69 levels of 25 defects, was repeated in HSE06 in a cell about twice as large, at one k-point. In gaps over 2 eV the levels moved by 0.3% of the gap on average, the relaxation energies by 1.5% of their mean and the barriers by 5% of theirs. In narrower gaps those were 1.3%, 7% and 27%, the last mostly in a few cases. Cross-sections typically moved under twofold, but at worst by over 10⁵ (in Ge). By the later, fuller set of those repeats, about one in nine distances between the minima, and one in seven Huang–Rhys factors, moved by 10% or more. Searching 26 crossings in all coordinates changed their barriers by about 20% of their mean, and lowered 5 by over 0.1 eV. In a small cell, VASP's HSE06 repeated 172 sums of the two relaxation energies to 0.3% of their mean in the wider gaps, and to 0.5% in the narrower. In one more it ended in another electronic state, and was 55% higher. A barrier that rests on an extended curve is rough. Searching 61 defects again, with three times the random moves, found a lower state at 7 of their 183 stable charges (4%).", "definitions": "Q is the mass-weighted distance along the straight line from the higher charge's minimum (x = 0) to the lower's (x = 1). A charge's relaxation energy is its energy at the other's structure above its own minimum. Its phonon energy is from the cell's curvature along Q about that minimum, and its Huang–Rhys factor counts the phonons in its relaxation. A barrier on the curves is the least classical energy at which the two states meet, with the carrier at its band's edge. Tunnelling or a crossing off the line can make a real activation energy far lower, and a repulsive centre's field adds to it. Marcus's is (released − λ)²/4λ, for the mean relaxation energy λ, where the two are within twofold. A capture is inverted if it releases more than the final charge's relaxation energy. Light's energies are vertical ones, between the level and that band's edge. They're given where they lie in the gap and both charges keep the carrier on the defect, and don't show that it glows. A width is at half height, for a Gaussian. It takes one vibration along the line for all those in the cell, and so is narrower than they would give wherever soft and stiff ones both take part. A cross-section is for direct capture by many phonons alone, into one final structure, and is the coefficient over √(3kT/m), with the density-of-states mass. It leaves out capture through excited or hydrogen-like states, other vibrations, Auger capture and light, so a real one can be far larger. The carrier is taken to be in its band, though many oxides trap holes by themselves. A host's atom between the sites, with an empty site beside it, has sometimes just swung aside by about 1 Å, with its bonds whole. A small v is a vacancy.", "notes_with_values_in_HSE06_unless_they_name_another_method": ["Some of these results are doubtful; see the notes after them."], "band_gap_eV": {"HSE06": 7.82, "DD-r²SCAN": 10.58, "HISS": 8.97, "r²SCAN": 6.61}, "level_above_valence_band_eV": {"HSE06": 5.43, "DD-r²SCAN": 7.34, "HISS": 6.25, "r²SCAN": 4.52}, "distance_between_the_minima_u½Å": {"HSE06": 3.93, "DD-r²SCAN": 4.21, "HISS": 4.33, "r²SCAN": 4.08}, "longest_move_of_an_atom_Å": {"HSE06": 0.25, "DD-r²SCAN": 0.25, "HISS": 0.27, "r²SCAN": 0.28}, "part_of_each_relaxation_energy_from_ions_beyond_the_cell_eV": 0.33, "states": [{"charge": -1, "net_spin_μB": 1, "structure_in_HSE06": "One Si lies between the sites, with 4 O at 1.55 to 1.67 Å. One O lies between the sites, with 2 Si at 1.55 to 1.79 Å. One Cu lies between the sites, with 2 O at 2.11 to 2.19 Å and 1 Ga at 2.47 Å. One Ga lies 0.30 Å from a 4-fold site of Si, with 3 O at 1.81 to 1.83 Å and 1 Cu at 2.47 Å. A 4-fold site of Si is empty, 1.24 Å from the Si, 2.78 Å from the O and 1.78 Å from the Cu. A 2-fold site of O is empty, 2.82 Å from the Si, 4.36 Å from the O and 1.32 Å from the Cu. The two empty sites are 1.61 Å apart.", "relaxation_energy_eV": {"HSE06": 1.13, "DD-r²SCAN": 1.26, "HISS": 1.24, "r²SCAN": 1.07}, "phonon_energy_meV": {"HSE06": 22, "DD-r²SCAN": 22, "HISS": 22, "r²SCAN": 22}, "Huang_Rhys_factor": {"HSE06": 39.0, "DD-r²SCAN": 45.0, "HISS": 44.0, "r²SCAN": 37.0}}, {"charge": -2, "net_spin_μB": 0, "structure_in_HSE06": "One Si lies between the sites, with 4 O at 1.56 to 1.66 Å. One O lies between the sites, with 2 Si at 1.56 to 1.77 Å. One Cu lies between the sites, with 2 O at 2.12 to 2.64 Å and 1 Ga at 2.27 Å. One Ga lies 0.38 Å from a 4-fold site of Si, with 3 O at 1.88 to 1.90 Å and 1 Cu at 2.27 Å. A 4-fold site of Si is empty, 1.29 Å from the Si, 2.85 Å from the O and 1.59 Å from the Cu. A 2-fold site of O is empty, 2.89 Å from the Si, 4.44 Å from the O and 1.14 Å from the Cu. The two empty sites are 1.61 Å apart.", "relaxation_energy_eV": {"HSE06": 1.21, "DD-r²SCAN": 1.36, "HISS": 1.33, "r²SCAN": 1.12}, "phonon_energy_meV": {"HSE06": 22, "DD-r²SCAN": 23, "HISS": 21, "r²SCAN": 20}, "Huang_Rhys_factor": {"HSE06": 42.0, "DD-r²SCAN": 48.0, "HISS": 49.0, "r²SCAN": 42.0}}], "electron_capture": {"reaction": "Ga_Si–Cu_i(-1) + e⁻ → Ga_Si–Cu_i(-2)", "centre": "repulsive", "energy_released_eV": {"HSE06": 2.39, "DD-r²SCAN": 3.24, "HISS": 2.72, "r²SCAN": 2.09}, "Marcus's_barrier_eV": {"HSE06": 0.32, "DD-r²SCAN": 0.71, "HISS": 0.4, "r²SCAN": 0.23}, "emitted_light_eV": {"HSE06": 1.18, "DD-r²SCAN": 1.88, "HISS": 1.39, "r²SCAN": 0.97}, "its_width_at_0_K_eV": {"HSE06": 0.58, "DD-r²SCAN": 0.59, "HISS": 0.59, "r²SCAN": 0.56}, "absorbed_light_that_frees_the_carrier_eV": {"HSE06": 3.52, "DD-r²SCAN": 4.5, "HISS": 3.96, "r²SCAN": 3.16}, "doubts_on_the_cross_section": "A point charge overstates the repulsion of so heavy or weakly screened a carrier.", "direct_multiphonon_cross_section_at_300_K_cm²": {"HSE06": 1.4e-21, "DD-r²SCAN": 1.2e-24, "HISS": 2.7e-22, "r²SCAN": 7.2e-21}, "its_range_among_the_hybrids_in_decades": 3.1, "in_HSE06": {"coupling_eV_per_u½Å": 0.031, "coupling_taken_at": "Ga_Si–Cu_i(-2)", "Sommerfeld_factor_at_300_K": 3.5e-05, "coefficient_at_300_K_cm³_per_s": 2.3e-14, "cross_section_cm²": {"150 K": 2.3e-23, "450 K": 1.5e-20}, "its_activation_energy_near_300_K_eV": 0.15}}, "hole_capture": {"reaction": "Ga_Si–Cu_i(-2) + h⁺ → Ga_Si–Cu_i(-1)", "centre": "attractive", "energy_released_eV": {"HSE06": 5.43, "DD-r²SCAN": 7.34, "HISS": 6.25, "r²SCAN": 4.52}, "barrier_on_the_curves_eV": {"HSE06": "over 2.5", "DD-r²SCAN": "over 2.5", "HISS": "over 2.5", "r²SCAN": "over 2.5"}, "Marcus's_barrier_eV": {"HSE06": "over 2.5", "DD-r²SCAN": "over 2.5", "HISS": "over 2.5", "r²SCAN": "over 2.5"}, "emitted_light_eV": {"HSE06": 4.3, "DD-r²SCAN": 6.08, "HISS": 5.01, "r²SCAN": 3.45}, "its_width_at_0_K_eV": {"HSE06": 0.56, "DD-r²SCAN": 0.57, "HISS": 0.56, "r²SCAN": 0.54}, "absorbed_light_that_frees_the_carrier_eV": {"HSE06": 6.64, "DD-r²SCAN": 8.7, "HISS": 7.58, "r²SCAN": 5.64}, "no_cross_section": "No usable electron–phonon coupling was obtained."}, "agreement_between_methods": {"the_level_lies": {"in the gap's upper half": "HSE06, DD-r²SCAN, HISS and r²SCAN"}, "the_lower_barrier_on_the_curves_is": {"the electron's": "HSE06, DD-r²SCAN, HISS and r²SCAN"}, "the_electron's_capture_is": {"inverted": "HSE06, DD-r²SCAN, HISS and r²SCAN"}, "the_hole's_capture_is": {"inverted": "HSE06, DD-r²SCAN, HISS and r²SCAN"}, "range_of_λ_among_the_hybrids_as_percent_of_its_mean": 11}, "atoms_in_HSE06": {"orbital_that_takes_the_carrier": "By Löwdin's projections at x = 0.5 and one k-point, which can make like atoms differ, it has 38% on Ga1 (mostly p), 36% on Cu1 (mostly s), 6% on O6 (mostly p) and 6% on O7 (mostly p), and 1% on the half of the atoms that is furthest from the defect.", "bonds_and_near_distances_that_change_most_Å_from_-1_to_-2": ["O8–Cu1 2.189 → 2.641", "Cu1–Ga1 2.474 → 2.267", "O6–Ga1 1.819 → 1.895", "O5–Ga1 1.811 → 1.881", "O7–Ga1 1.827 → 1.896", "Si3–O8 1.642 → 1.616"], "columns": "atom | place at x = 0, in Å from the defect's middle | move to x = 1, in Å | moments at x = 0 and 1, in μB | Bader charges likewise", "nearest_atoms": ["O1 | 2.17 -1.71 -1.26 | -0.06 -0.18 -0.01 | 0.00 0.00 | -1.67 -1.67", "Cu1 | -1.62 0.16 -0.19 | 0.20 0.02 0.10 | 0.36 0.00 | 0.47 0.14", "Ga1 | -0.91 1.81 1.50 | -0.04 -0.02 -0.07 | 0.31 0.00 | 1.64 1.36", "Si1 | 1.07 -0.89 -0.54 | 0.01 -0.06 -0.03 | 0.01 0.00 | 3.33 3.33", "O2 | 1.01 0.66 -0.95 | 0.18 -0.10 -0.10 | 0.03 0.00 | -1.68 -1.70", "O3 | -0.46 -1.42 -0.98 | 0.01 -0.05 -0.03 | 0.01 0.00 | -1.65 -1.67", "O4 | 1.09 -1.00 1.08 | 0.07 -0.04 -0.03 | 0.01 0.00 | -1.68 -1.68", "Si2 | 3.72 -2.41 -1.82 | 0.00 -0.02 0.02 | 0.00 0.00 | 3.37 3.36", "O5 | 0.77 2.13 2.10 | -0.02 0.09 0.03 | 0.03 0.00 | -1.53 -1.56", "O6 | -1.52 3.44 0.96 | -0.01 0.12 0.12 | 0.07 0.00 | -1.53 -1.57", "O7 | -1.82 1.25 2.98 | 0.06 0.19 0.12 | 0.06 0.00 | -1.53 -1.57", "O8 | -3.63 0.42 -1.01 | -0.20 -0.05 -0.15 | 0.02 0.00 | -1.66 -1.69", "Si3 | -4.76 -0.22 -0.01 | -0.05 -0.01 -0.03 | 0.01 0.00 | 3.35 3.35"]}, "curves_in_HSE06": {"columns": "x | Q in u½Å | the cell's energy in eV above its own minimum, of Ga_Si–Cu_i(-1) | of Ga_Si–Cu_i(-2). Brackets mark a point that the curve leaves out, as one charge's electrons are changing their state there or before it, and a dash one that wasn't obtained.", "points": ["-1.33 | -5.20 | 2.683 | 5.666", "-1.06 | -4.15 | 1.468 | 4.116", "-0.76 | -2.97 | 0.652 | 2.840", "-0.41 | -1.60 | 0.166 | 1.760", "0.00 | 0.00 | 0.000 | 0.876", "0.25 | 0.98 | 0.054 | 0.493", "0.50 | 1.96 | 0.209 | 0.220", "0.75 | 2.95 | 0.457 | 0.055", "1.00 | 3.93 | 0.798 | 0.000", "1.40 | 5.49 | 1.535 | 0.145", "1.81 | 7.09 | 2.545 | 0.611", "2.21 | 8.67 | 3.820 | 1.412", "2.62 | 10.29 | 5.429 | 2.612"]}, "host_crystal": {"primitive_cell_Å": ["4.9192 0.0000 0.0000", "-2.4596 4.2602 0.0000", "0.0000 0.0000 5.4160"], "supercell_matrix": [[-2, 1, 0], [-2, -3, 0], [2, 1, 2]], "nearest_image_Å": 13, "means_over_directions_in_r²SCAN": {"optical_permittivity": 2.4, "static_permittivity": 4.5, "mean_longitudinal_optical_phonon_meV": 124}, "masses_of_one_band_and_valley_in_HSE06": {"electron": {"density_of_states": 0.49, "harmonic_mean": 0.49}, "hole": {"density_of_states": 4.2, "harmonic_mean": 3.0}}}, "notes_on_the_results": {"notes_with_values_in_HSE06_unless_they_name_another_method": ["This Ga_Si–Cu_i(-1) lies 0.46 eV above the lowest that was found at that charge, and so is metastable. The level between the two charges' lowest states is at 5.90 eV from the valence band's edge.", "Ga_Si–Cu_i(-1) is never the lowest charge (a negative U), by at least 0.81 eV: 0 and -2 are equal at 6.71 eV from the valence band's edge.", "In the search for starts this pair at -2 lay above its separated parts at every Fermi level, so there it isn't bound, and would last only while they can't move.", "A level that involves a strongly relaxed state can depend on the cell. "]}, "run_times": ["HSE06 relaxation and search for lower electronic states in our DFT code, 4 runs (145 atoms): 20 to 28 s each on one H100.", "HSE06 in our DFT code: both charges' relaxations, the points of both curves, and the searches for lower electronic states (145 atoms): 129 s on one H100.", "HSE06 relaxation of the perfect supercell, and band edges in the primitive cell, in our DFT code (144 atoms): 15 s on one H200.", "HSE06 electron–phonon couplings with the band edges in our DFT code (145 atoms): 117 s on one H100.", "DD-r²SCAN in our DFT code: both charges' relaxations, the points of both curves, and the searches for lower electronic states (145 atoms): 214 s on one H100.", "DD-r²SCAN relaxation of the perfect supercell, and band edges in the primitive cell, in our DFT code (144 atoms): 14 s on one H200.", "HISS in our DFT code: both charges' relaxations, the points of both curves, and the searches for lower electronic states (145 atoms): 226 s on one H100.", "HISS relaxation of the perfect supercell, and band edges in the primitive cell, in our DFT code (144 atoms): 24 s on one H200.", "r²SCAN in our DFT code: both charges' relaxations, the points of both curves, and the searches for lower electronic states (145 atoms): 554 s on 32 vCPUs (Intel Xeon 6975P-C).", "r²SCAN relaxation of the perfect supercell, and band edges in the primitive cell, in our DFT code (144 atoms): 10 s on 32 vCPUs (AMD EPYC)."]}